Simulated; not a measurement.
{"title": "HF breaking the last Si–Ge back bond of (*Ge)SiH₂F, on Ge(111), with one H on each top Ge atom", "sort": "cleavage of the last back bond", "process": "chemical etching, by neutral molecules or atoms in a vacuum, with no ions, light or solvent", "equation": "(*Ge)SiH₂F + HF(g) → *GeH + SiH₂F₂(g)", "notation": "A star marks an atom that is bound to the rest of the solid, a dot a dangling bond, and (g) one molecule or atom in the gas.", "surface": "Ge(111), with one H on each top Ge atom. In place of one H, a further Si atom with H, H and F was bound to the surface.", "molecules": ["HF, hydrogen fluoride"], "series": [{"series": "A molecule breaks one of a surface atom's bonds (the proton's relay: none; the surface: Ge(111), with one H on each top Ge atom; the site: 1; the bond: to *Ge (a back bond); the atom's end groups: H₂F; the atom's bonds to the solid: 1; the added atom: Si)", "what_changes": "the etchant", "here": "HF"}, {"series": "A molecule breaks one of a surface atom's bonds (the etchant: HF; the surface: Ge(111), with one H on each top Ge atom; the site: 1; the bond: to *Ge (a back bond); the atom's end groups: H₂F; the atom's bonds to the solid: 1; the added atom: Si)", "what_changes": "the proton's relay", "here": "none"}, {"series": "A molecule breaks one of a surface atom's bonds (the etchant: HF; the proton's relay: none; the surface: Ge(111), with one H on each top Ge atom; the site: 1; the bond: to *Ge (a back bond); the atom's bonds to the solid: 1; the added atom: Si)", "what_changes": "the atom's end groups", "here": "H₂F"}, {"series": "A molecule breaks one of a surface atom's bonds (the etchant: HX; the proton's relay: none; the surface: Ge(111), with one H on each top Ge atom; the site: 1; the bond: to *Ge (a back bond); the atom's end groups: H₂X; the atom's bonds to the solid: 1; the added atom: Si)", "what_changes": "the halogen X", "here": "F"}], "method": {"slab": "The slab was cut from the bulk crystal, with 3 bilayers and an H-capped back. The lowest bilayer and its H are held. For this record DFT relaxed all but the 27 held atoms of the slab's 75 (Ge₅₄SiH₁₉F), in a periodic cell of 12.00 by 12.00 Å at 120° (1.25 nm²) that is 27.5 Å high. The cell's sides and the held atoms' places were set beforehand, with our DFT code, another plane-wave PAW code.", "dft": "Plane-wave PAW DFT in VASP 6.6.1, with a cutoff of 500 eV, a 2×2 mesh of k-points shifted from Γ by 0.5 and 0.5 of a step, Gaussian smearing of 0.01 eV and a dipole correction. Each gas is one molecule in a box, at the same cutoff. The PAW datasets are VASP's F_GW_new, Ge_GW, Ge_d, H_GW and Si, whose projectors are applied in real space on slabs. Of an element's two, the one with the d shell as valence is for its atoms in the bonds that the search named, those that leave, those bound to N, O or F before the step, and a gas's. Structures were converged on r²SCAN+rVV10's own forces, to 0.045 eV/Å unless a doubt says otherwise, by our optimiser, in which a learned potential only chooses the next point. Each energy is then a single point from a fresh start, with its total moment held at a whole number. Where a closed shell on a slab had orbitals that polarise easily, or a narrow gap, a start with opposed moments was tried too, and a triplet if that won, if the gap was narrow or, in r²SCAN+rVV10, if one atom had filled and empty levels close together. A molecule with a small gap was tried at other total moments. Other methods began from r²SCAN+rVV10's moments, and on a slab kept an open shell's total. The lowest state is given, and that search can miss a lower one. The values in HSE06-D3(BJ), rev-vdW-DF2 and RPBE are such single points on r²SCAN+rVV10's structures, and not those methods' own minima or saddles. RPBE has no dispersion term, so can put a state that dispersion binds, as it does a large adsorbed molecule, far too high. Short launches in RPBE start each run, seed its spins, and print the charges of r²SCAN+rVV10's orbitals, which they then hold still. Their energies and forces, of which VASP can warn, aren't used. HSE06's exact exchange is on VASP's coarser grid (PRECFOCK = Fast), which by an estimate puts about 1% of such cases off by 0.02 to 0.05 eV, or over 10% of a small value.", "search": "Paths were searched with the potential PET-MAD (PET-MAD-S 1.6, learned from r²SCAN without spin), with D3(BJ) added. From 1 choice of reacting atoms it relaxed 112 poses with the bonds half made, tried to climb from 16 of them to saddles, and drove the bonds from 10 other starts, and found 23 paths, repeats included. 4 of the lowest paths were then tried in DFT. The record gives one that runs downhill from the gas if there is one, and otherwise the lowest, preferring those without side reactions. Each saddle has a negative curvature in DFT, and was followed down on both sides. A lower path, or another reaction altogether, may exist. Any barrier between the gas and the path's start wasn't searched for in DFT. Beside those counts, a second search from 40 new starts, with another learned potential, offered DFT two further paths. The path that is given came from it. The lowest product was also sought by a second search, from new starts.", "clusters": "A value “on a cluster” is the slab's in HSE06-D3(BJ), plus the named method's less HSE06-D3(BJ)'s on H12F2Ge4Si, which is cut from each structure around the reacting atoms, with H on its 9 cut bonds. A gas is its own cluster. Those runs are PySCF's, all-electron and scalar-relativistic (X2C), with density fitting and no counterpoise correction. The functionals are in x2c-TZVPPall with added diffuse functions, and the VV10 and rVV10 terms are evaluated on densities that were converged without them. CCSD(T) is on restricted Hartree–Fock orbitals in x2c-TZVPPall, with a frozen core, and without the empty natural orbitals that MP2 and HSE06 hardly fill. MP2 adds those orbitals and the step to x2c-QZVPPall with diffuse functions, without extrapolating. Whatever the cluster leaves out, such as most of a molecule's binding by dispersion, stays the hybrid's. As a test of the cut, the change from r²SCAN+rVV10 to HSE06-D3(BJ) in the barrier differs by 0.01 eV between cluster and slab, or 1% of that value. In six steps of deposition, ωB97M-V's values on a cluster lay a mean 0.07 eV (6%) from its values on the whole slab in our DFT code, mostly binding more, and 0.19 eV (25%) for one adsorption.", "zero_point_terms": "They are harmonic, from the vibrations of 10 atoms at and around the reacting bonds, with all the others held. DFT's are from central differences of 0.03 Å, which soften the turning of an X–H, so that a free H₂'s or HF's reads up to about 200i cm⁻¹. "}, "known_errors": ["Where 17 saddles from the same search were set against experiments, mostly for small molecules on silicon and metals, r²SCAN+rVV10's energy from the gas was off by 0.38 eV on average (70% of their mean size), and too low in 16. Against seven measured activation energies of eliminations from silanes, halodisilanes and germanes in the gas, r²SCAN+rVV10 with zero-point terms was off by 0.18 eV on average (8%), and missed our mark on the changes between like reactions (0.28 eV off, or about 100% of their mean size). On those molecules ωB97M-V (7%) and CCSD(T) (5%) met our marks. The highest step of one atom's removal didn't predict the measured activation energies of eight whole etches of Si and SiO₂, and missed our mark. Three of those, all by halogens or their atoms, had a stage for which no path to a stable product was found, and the other five were off by 0.8 eV on average (about 80%). These checks, and any counts of repeated searches, are from calculations in our DFT code, another code. The quickest 26 of 28 steps that were searched afresh in both codes had the same sort of outcome, though in one a search found only a part of the path. Their r²SCAN+rVV10 barriers and other energies differed by a mean 0.018 eV (under 2%), and by at most 0.05 eV but for two reaction energies (0.13 and 0.28 eV), whose searches probably found different products. The other 2 weren't compared.", "In a random 44 steps with a whole barrier, a harder search from another seed moved that by a mean 0.04 eV (3%), and lowered no highest saddle by over 0.05 eV, but in two it found only a barrier 0.3 or 0.5 eV (5 or 48%) higher. Of eight with a partial or stray path, it lowered one by 1.05 eV (75% of those barriers' mean). Of 11 with no barrier, it gave a saddle in one. ", "Energies are electronic ones, extrapolated to no smearing, with no zero-point, thermal or entropy terms and no spin–orbit coupling. They hold for this slab and coverage, and the slab's size wasn't varied for this case."], "reacting_bonds": {"mechanism_searched": "The reacting Si atom gains F, and the Ge atom from which it parts gains H.", "site_and_mechanism": "directly", "bonds_to_form": ["Si72–F76", "Ge46–H77"], "bonds_to_break": ["F76–H77", "Si72–Ge46"]}, "outcome": "One saddle was found on the path.", "values": [{"quantity": "barrier", "definition": "The energy of the saddle less that of the adsorbed complex. The path itself starts 0.07 eV above the latter, and no barrier between those two was calculated.", "eV": {"r²SCAN+rVV10": 1.32, "CCSD(T) on a cluster": 1.71, "HSE06-D3(BJ)": 1.51, "rev-vdW-DF2": 1.26, "RPBE": 1.41, "ωB97M-V on a cluster": 1.53}, "agreement": "The slab's 3 methods with dispersion span 0.25 eV, or 19% of r²SCAN+rVV10's value.", "zero_point_term_to_add_eV": {"r²SCAN+rVV10": -0.11}}, {"quantity": "saddle's energy from the gas", "definition": "The energy of the saddle less that of the reactants apart. It's negative where the saddle lies below the gas's level.", "eV": {"r²SCAN+rVV10": 1.0, "CCSD(T) on a cluster": 1.44, "HSE06-D3(BJ)": 1.23, "rev-vdW-DF2": 0.99, "RPBE": 1.36, "ωB97M-V on a cluster": 1.26}, "agreement": "The slab's 3 methods with dispersion agree on the sign, and span 0.24 eV, or 24% of r²SCAN+rVV10's value. RPBE, without dispersion, has the same sign as r²SCAN+rVV10.", "zero_point_term_to_add_eV": {"r²SCAN+rVV10": -0.05}}, {"quantity": "reverse barrier", "definition": "The energy of the saddle less that of the path's end.", "eV": {"r²SCAN+rVV10": 2.29, "CCSD(T) on a cluster": 2.73, "HSE06-D3(BJ)": 2.31, "rev-vdW-DF2": 2.14, "RPBE": 2.5, "ωB97M-V on a cluster": 2.54}, "agreement": "The slab's 3 methods with dispersion span 0.17 eV, or 7% of r²SCAN+rVV10's value.", "zero_point_term_to_add_eV": {"r²SCAN+rVV10": -0.08}}, {"quantity": "adsorption energy", "definition": "The energy of the adsorbed complex less that of the reactants apart. It's negative where the gas binds, before it reacts. Only places near the reacting sites were searched.", "eV": {"r²SCAN+rVV10": -0.32, "CCSD(T) on a cluster": -0.26, "HSE06-D3(BJ)": -0.28, "rev-vdW-DF2": -0.27, "RPBE": -0.05, "ωB97M-V on a cluster": -0.27}, "agreement": "The slab's 3 methods with dispersion agree on the sign, and span 0.05 eV, or 16% of r²SCAN+rVV10's value. RPBE, without dispersion, has the same sign as r²SCAN+rVV10.", "zero_point_term_to_add_eV": {"r²SCAN+rVV10": 0.06}}, {"quantity": "reaction energy", "definition": "The energy of the products apart less that of the reactants apart. It's negative where the step releases energy. The surface after was relaxed from this path's end, and may not be in its lowest form.", "eV": {"r²SCAN+rVV10": -1.17, "CCSD(T) on a cluster": -1.15, "HSE06-D3(BJ)": -0.92, "rev-vdW-DF2": -1.03, "RPBE": -1.22, "ωB97M-V on a cluster": -1.14}, "agreement": "The slab's 3 methods with dispersion agree on the sign, and span 0.25 eV, or 21% of r²SCAN+rVV10's value. RPBE, without dispersion, has the same sign as r²SCAN+rVV10.", "zero_point_term_to_add_eV": {"r²SCAN+rVV10": 0.02}}, {"quantity": "reaction energy before anything leaves", "definition": "The energy of the path's end less that of the reactants apart.", "eV": {"r²SCAN+rVV10": -1.29, "CCSD(T) on a cluster": -1.28, "HSE06-D3(BJ)": -1.08, "rev-vdW-DF2": -1.15, "RPBE": -1.14, "ωB97M-V on a cluster": -1.28}, "agreement": "The slab's 3 methods with dispersion agree on the sign, and span 0.21 eV, or 16% of r²SCAN+rVV10's value. RPBE, without dispersion, has the same sign as r²SCAN+rVV10.", "zero_point_term_to_add_eV": {"r²SCAN+rVV10": 0.03}}, {"quantity": "desorption energy of what leaves", "definition": "The energy of the products apart less that of the path's end. It includes the surface's relaxation afterwards, and no barrier to it was searched for.", "eV": {"r²SCAN+rVV10": 0.12, "CCSD(T) on a cluster": 0.14, "HSE06-D3(BJ)": 0.16, "rev-vdW-DF2": 0.11, "RPBE": -0.07, "ωB97M-V on a cluster": 0.14}, "agreement": "The slab's 3 methods with dispersion agree on the sign, and span 0.05 eV, or 42% of r²SCAN+rVV10's value. RPBE, without dispersion, has the opposite sign to r²SCAN+rVV10.", "zero_point_term_to_add_eV": {"r²SCAN+rVV10": -0.01}}], "rate_constants": {"about": "log₁₀ of rates in s⁻¹ over one saddle at one site, by harmonic transition-state theory. Each takes its method's energies, and r²SCAN+rVV10's quantum vibrations of the atoms that the zero-point terms cover, with those under 50 cm⁻¹ raised to that. The spread is that of the methods with dispersion. It isn't the whole error, since tunnelling, other paths, anharmonic motion and the other atoms' entropy are left out. None is given where a barrier is too low for the theory, or from a molecule that the method binds by under 3kT. They haven't been checked against measurements, and aren't rates of growth or etching.", "tables": [{"of": "From the gas over the saddle. It's for a free site and an ideal gas at 1 Torr, and holds while adsorbed molecules mostly desorb again. None is given where they would mostly fill the site.", "rates": [{"celsius": 25, "log10_per_second": {"r²SCAN+rVV10": -13.5, "CCSD(T) on a cluster": -20.9, "HSE06-D3(BJ)": -17.3, "rev-vdW-DF2": -13.3, "RPBE": -19.5, "ωB97M-V on a cluster": -17.9}, "spread_in_decades": 7.6}, {"celsius": 250, "log10_per_second": {"r²SCAN+rVV10": -6.7, "CCSD(T) on a cluster": -10.9, "HSE06-D3(BJ)": -8.9, "rev-vdW-DF2": -6.6, "RPBE": -10.1, "ωB97M-V on a cluster": -9.2}, "spread_in_decades": 4.3}, {"celsius": 600, "log10_per_second": {"r²SCAN+rVV10": -3.0, "CCSD(T) on a cluster": -5.5, "HSE06-D3(BJ)": -4.3, "rev-vdW-DF2": -2.9, "RPBE": -5.0, "ωB97M-V on a cluster": -4.5}, "spread_in_decades": 2.6}]}, {"of": "From the adsorbed complex over the saddle. The molecule can desorb instead, so this doesn't rank gases by how readily they react.", "rates": [{"celsius": 25, "log10_per_second": {"r²SCAN+rVV10": -8.8, "CCSD(T) on a cluster": -15.3, "HSE06-D3(BJ)": -12.0, "rev-vdW-DF2": -7.8, "RPBE": null, "ωB97M-V on a cluster": -12.4}, "spread_in_decades": 7.5}, {"celsius": 250, "log10_per_second": {"r²SCAN+rVV10": -0.1, "CCSD(T) on a cluster": -3.8, "HSE06-D3(BJ)": -1.9, "rev-vdW-DF2": 0.5, "RPBE": null, "ωB97M-V on a cluster": -2.1}, "spread_in_decades": 4.3}, {"celsius": 600, "log10_per_second": {"r²SCAN+rVV10": 4.6, "CCSD(T) on a cluster": null, "HSE06-D3(BJ)": null, "rev-vdW-DF2": null, "RPBE": null, "ωB97M-V on a cluster": null}}]}, {"of": "Backwards from the path's end over the saddle. The molecule can desorb instead, so this doesn't rank gases by how readily they react.", "rates": [{"celsius": 25, "log10_per_second": {"r²SCAN+rVV10": -25.9, "CCSD(T) on a cluster": -33.2, "HSE06-D3(BJ)": -26.2, "rev-vdW-DF2": -23.3, "RPBE": null, "ωB97M-V on a cluster": -30.1}, "spread_in_decades": 9.9}, {"celsius": 250, "log10_per_second": {"r²SCAN+rVV10": null, "CCSD(T) on a cluster": null, "HSE06-D3(BJ)": -9.9, "rev-vdW-DF2": null, "RPBE": null, "ωB97M-V on a cluster": null}}]}]}, "notes": ["A separate search over sites and conformers found no product of this equation alone that lies more than 0.05 eV below this path's."], "states": {"about": "All of these are r²SCAN+rVV10's, unless a key names another method. An atom's number is its place in the cell, and a bonded neighbour is any atom within about 1.3 times the sum of the covalent radii, which at a saddle can be a mere contact. Energies count from the surface before the step, with any arriving gas far away. An imaginary wavenumber is from DFT's curvature along a direction that the optimiser's model gave, so its size is roughly a lower limit. Stiff vibrations are the harmonic ones above 1300 cm⁻¹, of the atoms around the reacting bonds alone. A slab's gap and edges are those of the whole thin slab at its k-points, surface states and underside included, so they aren't the material's own. Those points omit Γ, so they can overstate even the slab's gap, and serve only to compare states. Where a molecule has no bound empty level, its LUMO is a state of its box. The dipole is the whole cell's, and is positive where its positive end is on top. Bader's charges are left out where their basins were doubtful, and on a slab with covalent bonds between like atoms, where their signs can mislead. Hirshfeld's are on another scale, and are usually several times smaller. ", "in_order": [{"state": "the surface before the step", "is": "a minimum", "lengths_Å": {"Si72–Ge46": 2.37}, "stiff_vibrations_per_cm": [2204, 2217], "bonded_neighbours_Å": {"Ge46": "Si72 2.37, Ge39 2.44, Ge40 2.44, Ge37 2.45", "Si72": "H73 1.48, H74 1.48, F75 1.61, Ge46 2.37"}, "hirshfeld_charges_e": {"Ge46": -0.01, "Si72": 0.33}, "gap_eV": {"r²SCAN+rVV10": 1.48, "HSE06-D3(BJ)": 1.82}, "band_edges_from_the_vacuum_eV": {"r²SCAN+rVV10": {"highest_filled": -4.78, "lowest_empty": -3.3}, "HSE06-D3(BJ)": {"highest_filled": -4.96, "lowest_empty": -3.14}}, "dipole_e_Å": -0.07}, {"state": "the arriving gas", "is": "a molecule of HF", "lengths_Å": {"F76–H77": 0.92}, "stiff_vibrations_per_cm": [4055], "bonded_neighbours_Å": {"F76": "H77 0.92", "H77": "F76 0.92"}, "hirshfeld_charges_e": {"F76": -0.22, "H77": 0.22}, "homo_lumo_gap_eV": {"r²SCAN+rVV10": 9.72, "HSE06-D3(BJ)": 10.73}}, {"state": "the adsorbed complex", "is": "a minimum off the path, the lowest that was found with the gas whole, which may lie at another site", "energy_eV": -0.32, "lengths_Å": {"F76–H77": 0.93, "H77–F75": 1.79, "F76–F75": 2.72}, "stiff_vibrations_per_cm": [2213, 2228, 3849], "bonded_neighbours_Å": {"F75": "Si72 1.63", "F76": "H77 0.93", "H77": "F76 0.93"}, "hirshfeld_charges_e": {"F75": -0.16, "F76": -0.21, "H77": 0.15}, "gap_eV": {"r²SCAN+rVV10": 1.48, "HSE06-D3(BJ)": 1.82}, "dipole_e_Å": -0.1}, {"state": "the path's start", "is": "a minimum", "energy_eV": -0.25, "lengths_Å": {"Si72–F76": 2.81, "Ge46–H77": 3.76, "F76–H77": 0.94, "Si72–Ge46": 2.39}}, {"state": "the saddle", "is": "a saddle", "energy_eV": 1.0, "lengths_Å": {"Si72–F76": 1.94, "Ge46–H77": 1.81, "F76–H77": 1.24, "Si72–Ge46": 2.69}, "angles_deg": {"H77–F76–Si72": 63, "Ge46–Si72–F76": 80, "F76–H77–Ge46": 175, "Si72–Ge46–H77": 41}, "imaginary_wavenumber_per_cm": 939, "stiff_vibrations_per_cm": [1434, 2255, 2286], "bonded_neighbours_Å": {"Ge46": "H77 1.81, Ge39 2.44, Ge37 2.45, Ge40 2.46, Si72 2.69", "Si72": "H74 1.47, H73 1.47, H77 1.77, F75 1.64, F76 1.94, Ge46 2.69", "F76": "H77 1.24, Si72 1.94", "H77": "F76 1.24, Si72 1.77, Ge46 1.81"}, "hirshfeld_charges_e": {"Ge46": 0.02, "Si72": 0.37, "F76": -0.17, "H77": 0.03}, "gap_eV": {"r²SCAN+rVV10": 1.5, "HSE06-D3(BJ)": 1.83}, "dipole_e_Å": -0.12}, {"state": "the path's end", "is": "a minimum", "energy_eV": -1.29, "lengths_Å": {"Si72–F76": 1.58, "Ge46–H77": 1.54, "F76–H77": 2.76, "Si72–Ge46": 4.78}, "stiff_vibrations_per_cm": [2066, 2279, 2290], "bonded_neighbours_Å": {"Ge46": "H77 1.54, Ge40 2.43, Ge39 2.44, Ge37 2.44", "Si72": "H74 1.47, H73 1.47, F76 1.58, F75 1.59", "F76": "Si72 1.58", "H77": "Ge46 1.54"}, "hirshfeld_charges_e": {"Ge46": 0.05, "Si72": 0.52, "F76": -0.19, "H77": -0.06}, "gap_eV": {"r²SCAN+rVV10": 1.49, "HSE06-D3(BJ)": 1.82}, "dipole_e_Å": 0.26}, {"state": "the surface after the step", "is": "a minimum", "lengths_Å": {"Ge46–H77": 1.54}, "stiff_vibrations_per_cm": [2037], "bonded_neighbours_Å": {"Ge46": "H77 1.54, Ge40 2.44, Ge39 2.44, Ge37 2.44", "H77": "Ge46 1.54"}, "hirshfeld_charges_e": {"Ge46": 0.05, "H77": -0.06}, "gap_eV": {"r²SCAN+rVV10": 1.49, "HSE06-D3(BJ)": 1.82}, "band_edges_from_the_vacuum_eV": {"r²SCAN+rVV10": {"highest_filled": -4.69, "lowest_empty": -3.2}, "HSE06-D3(BJ)": {"highest_filled": -4.87, "lowest_empty": -3.05}}, "dipole_e_Å": 0.0}, {"state": "the leaving gas", "is": "a molecule of SiH₂F₂", "lengths_Å": {"Si72–F76": 1.58}, "stiff_vibrations_per_cm": [2278, 2290], "bonded_neighbours_Å": {"Si72": "H74 1.47, H73 1.47, F75 1.58, F76 1.58", "F76": "Si72 1.58"}, "hirshfeld_charges_e": {"Si72": 0.53, "F76": -0.19}, "homo_lumo_gap_eV": {"r²SCAN+rVV10": 8.46, "HSE06-D3(BJ)": 9.06}}]}, "structures": {"about": "Positions in Å of the reacting groups and the atoms that hold them, with the vacuum along +z. The minima and saddles are r²SCAN+rVV10's. The slab is periodic in its plane, so two bonded atoms may be printed a cell apart.", "the path's start": "Ge37 2.02 8.08 14.05; Ge39 4.00 4.64 14.06; Ge40 6.01 8.07 14.09; Ge46 4.01 6.94 14.90; Si72 3.71 6.77 17.26; H73 4.78 6.03 17.96; H74 3.39 8.06 17.91; F75 2.37 5.86 17.37; F76 6.03 8.33 17.59; H77 6.04 9.16 17.15", "the saddle": "Ge37 1.98 8.09 14.08; Ge39 4.00 4.59 14.08; Ge40 6.02 8.09 14.02; Ge46 4.01 6.93 14.81; Si72 3.58 6.67 17.46; H73 4.25 5.56 18.16; H74 2.96 7.80 18.17; F75 2.25 5.90 16.91; F76 5.27 7.64 17.49; H77 4.80 7.38 16.38", "the path's end": "Ge37 2.01 8.09 14.06; Ge39 4.00 4.63 14.07; Ge40 6.01 8.09 14.04; Ge46 4.01 6.94 14.84; Si72 2.53 6.06 19.29; H73 2.65 4.79 20.04; H74 1.66 7.06 19.92; F75 1.97 5.74 17.85; F76 3.98 6.67 19.12; H77 4.04 6.95 16.38"}, "run_times": ["relaxations with the learned potential PET-MAD and D3(BJ) (75 atoms): 46 s on 8 vCPUs (Intel Xeon).", "search for the step's paths with the learned potential PET-MAD and D3(BJ) (77 atoms): 1,435 s on 16 vCPUs (AMD EPYC).", "starts for a second search with the learned potential PET-MAD and D3(BJ) (77 atoms): 301 s on 8 vCPUs (AMD EPYC).", "searches for saddles and their ends with a learned potential, and not DFT (77 atoms): 41 s on one shared H100.", "single points on a second search's paths with the learned potential PET-MAD and D3(BJ) (77 atoms): 67 s on 4 vCPUs (Intel Xeon).", "search for the lowest product with the learned potential PET-MAD and D3(BJ) (77 atoms): 111 s on 16 vCPUs (AMD EPYC).", "first guesses at the step's saddles with the learned potential PET-MAD and D3(BJ) (77 atoms): 341 s on 16 vCPUs (AMD EPYC).", "relaxations with a learned potential, and not DFT (72 atoms): 11 s on one shared H100.", "checks of the proposed structures with the learned potential PET-MAD and D3(BJ) (77 atoms): 37 s on 8 vCPUs (AMD EPYC).", "single points of a molecule or a capped cluster in HSE06-D3(BJ), ωB97M-V, r²SCAN+rVV10, in a triple-zeta basis, in PySCF, 7 runs (2 to 19 atoms): 10 to 250 s each on 8 vCPUs (AMD EPYC).", "CCSD(T) of a molecule or a capped cluster in a triple-zeta basis, with MP2 in a quadruple-zeta one, in PySCF, 5 runs (14 to 19 atoms): 349 to 3,433 s each on 16 vCPUs (AMD EPYC, Intel Xeon).", "CCSD(T) of a molecule or a capped cluster in a triple-zeta basis, with MP2 in a quadruple-zeta one, in PySCF, 2 runs (2 to 5 atoms): 10 to 17 s each on 8 vCPUs (AMD EPYC)."]}